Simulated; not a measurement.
{"formula": "CdZn2Te3", "space_group": "Cc", "property": "surface energy and band edges", "of": {"face": "(0 1 0)", "termination": "CdZnTe, with Te at 0.12 Å beneath it as cut"}, "method": {"name": "r²SCAN+rVV10 on a slab, with HSE06 for the band edges that are marked so", "program": "dft", "known_error": "In our tests on ten faces, ionisation energies were on average 0.4 eV off in HSE06 and 0.8 in r²SCAN, and up to 1.1 and 1.7 too low (MgO), and seven faces' affinities 0.3 and 0.4 eV off on average, and up to 0.9 and 1.2; the surface energy is untested."}, "notes": ["The cut breaks 3.7 Cd–Te (2.81 Å) and 3.7 Zn–Te (2.64 Å) bonds per nm², for the two new faces together.", "The slab is bare and stoichiometric. A learned potential (PET-OMat) chose its cut and starting positions, from which r²SCAN+rVV10 relaxed it, with its middle held. A reconstruction may have been missed.", "The remaining notes are on the crystal's structure and ground state.", "The gap in r²SCAN+rVV10 is typically 20 to 30% too narrow, by our tests.", "With spin–orbit coupling a gap in r²SCAN+rVV10 is usually too narrow, so it needn't be nearer the real one than the gap without."], "values": {"surface_energy_J_per_m2": 0.41, "ionisation_energy_eV": 5.41, "electron_affinity_eV": 3.85, "ionisation_energy_hse06_eV": 5.66, "electron_affinity_hse06_eV": 3.65, "gap_at_face_eV": 1.56, "tensile_surface_stress_averaged_over_directions_N_per_m": 0.2, "outer_atoms_move_out_from_slab_middle_A": {"Cd": -0.55, "Zn": -0.59, "Te": 0.18}}, "structure": {"cell": {"a": 7.614, "b": 13.23, "c": 7.596, "beta": 109.18}, "sites": [["Cd", "4a", 0, 0.086, 0], ["Zn", "4a", 0.0006, 0.4169, 0.0019], ["Zn", "4a", 0.0008, 0.2542, 0.5026], ["Te", "4a", 0.1092, 0.4183, 0.3699], ["Te", "4a", 0.133, 0.2598, 0.8716], ["Te", "4a", 0.1357, 0.0927, 0.3904]], "relaxed_in": "r²SCAN+rVV10", "starting_structure": "a calculated one from the Alexandria database", "slab": {"atoms": 36, "thickness_A": 19.8, "surface_cell": {"a": 7.6, "b": 7.61, "gamma": 109.2}}}, "ground_state": {"method": "r²SCAN+rVV10", "program": "dft", "energy_above_hull_meV_per_atom": 5, "magnetic_order": "none"}, "notes_on_the_results": {"notes": ["The values leave out spin–orbit coupling, which takes the crystal's gap from 1.56 to 1.29 eV, and can move both band edges."]}, "run_times": {"this_property": ["The learned potential PET-OMat, first guess at the structure, which DFT may not use (12 atoms): 9 s on 4 vCPUs (AMD EPYC).", "The learned potential PET-OMat, screening and relaxations of candidate slabs, 3 runs (at most 128 atoms): from 46 s (1 face) to 2.8 min (14 faces) on 16 vCPUs, summing to 4.8 min.", "r²SCAN+rVV10 relaxation in a fixed cell, 2 runs (9 k-points, cell with vacuum, 5 steps): 1.9 min (36 atoms) and 2.4 min (24 atoms) on 4 vCPUs.", "r²SCAN+rVV10 relaxation in a fixed cell (60 atoms, 3 k-points, cell with vacuum, 4 steps): 8 s on one H100 GPU.", "r²SCAN+rVV10 single point, 6 runs: from 18 s (12 atoms, 33 k-points) to 73 s (12 atoms, 44 k-points) on 4 vCPUs, summing to 4.0 min.", "r²SCAN+rVV10 single point, 2 runs (3 k-points, cell with vacuum): 30 s (60 atoms) and 53 s (96 atoms) on 16 vCPUs (AMD EPYC).", "r²SCAN+rVV10 single point (96 atoms, 4 k-points, cell with vacuum): 5 s on one H100 GPU.", "r²SCAN+rVV10 single point with band energies, 3 runs (cell with vacuum): from 56 s (36 atoms, 9 k-points, bands at 20 k-points) to 4.8 min (96 atoms, 4 k-points, bands at 12 k-points) on 16 vCPUs (AMD EPYC), summing to 9.3 min.", "HSE06 single point (12 atoms, 3×3×3 k-mesh): 20 s on 16 vCPUs (AMD EPYC).", "r²SCAN+rVV10 single point with band energies (12 atoms, 3×3×3 k-mesh, bands at 1 k-point): 27 s on 4 vCPUs (AMD EPYC 7R13).", "HSE06 single point (24 atoms, 4 k-points, cell with vacuum): 5.7 min on 16 vCPUs (AMD EPYC).", "r²SCAN+rVV10 relaxation in a fixed cell, 3 runs (cell with vacuum): from 1.8 min (60 atoms, 4 k-points, 4 steps) to 2.5 min (96 atoms, 4 k-points, 5 steps) on 16 vCPUs (AMD EPYC), summing to 6.7 min.", "r²SCAN+rVV10 single point, 5 runs (cell with vacuum): from 22 s (60 atoms, 1 k-point) to 82 s (96 atoms, 4 k-points) on 16 vCPUs (AMD EPYC), summing to 4.2 min.", "HSE06 single point, 2 runs (60 atoms, cell with vacuum): 78 s (1 k-point) and 2.6 min (2 k-points) on 16 vCPUs (AMD EPYC).", "Together these used 10 vCPU-hours and 13 s of an H100.", "These runs were for 3 cuts of its faces together."]}}